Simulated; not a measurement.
{"material": "amorphous Ge₄₀Ga₁₁Se₄₉", "nominal_atomic_percent": {"Ga": 11.0, "Ge": 40.0, "Se": 49.0}, "how_its_cells_were_made": "A learned potential (a NEP) cooled 6 melts of about 100 atoms (starting temperature 1200 K) at 0.7 K/ps, under 0.3 GPa, and another, PET-MAD, annealed them. VASP, in r²SCAN+rVV10 without spin, then relaxed each glass's atoms and volume at 0 K. The melts were cooled under a load, which was chosen to bring six trial glasses near their measured densities. So fast a quench leaves more disorder than a real glass has, and the composition may really crystallise or unmix.", "cell": "Number 3 of 6. One cell's values scatter about the glass's.", "atoms_in_the_cell": {"Ga": 10, "Ge": 39, "Se": 48}, "structure": {"method": "A learned potential's quench, last relaxed in r²SCAN+rVV10 by our DFT code.", "cubic_cell_side_angstrom": 13.63, "positions_angstrom": {"Ga": [[10.17, 11.26, 4.34], [10.02, 3.78, 11.19], [3.62, 11.29, 7.07], [6.64, 9.7, 11.74], [8.99, 1.02, 11.23], [2.2, 3.65, 7.55], [7.81, 0.14, 2.84], [4.26, 5.14, 4.13], [10.34, 12.62, 0.41], [7.72, 8.19, 4.84]], "Ge": [[3.82, 10.97, 10.53], [11.78, 1.33, 6.98], [1.99, 6.69, 9.52], [4.48, 1.04, 5.59], [4.46, 1.86, 3.25], [3.89, 11.96, 3.13], [11.97, 7.5, 4.12], [12.61, 4.44, 8.9], [9.39, 2.22, 7.8], [5.93, 2.09, 9.23], [0.28, 10.69, 0.52], [5.08, 6.77, 13.57], [13.53, 12.63, 2.17], [8.24, 6.44, 11.91], [10.8, 13.59, 5.0], [8.11, 4.58, 4.15], [10.72, 8.81, 1.56], [0.42, 1.85, 4.79], [9.03, 9.0, 9.05], [12.08, 7.74, 11.07], [12.53, 11.7, 10.67], [3.1, 8.56, 10.76], [2.06, 2.8, 10.99], [4.28, 10.82, 0.86], [1.08, 7.34, 7.31], [6.81, 4.28, 10.29], [3.5, 8.54, 0.73], [1.71, 5.21, 0.9], [3.35, 12.13, 12.62], [10.4, 5.18, 1.98], [4.12, 7.57, 4.09], [2.95, 8.44, 6.09], [7.97, 2.72, 5.83], [10.78, 1.63, 3.07], [5.73, 2.68, 6.85], [3.81, 1.04, 10.05], [2.01, 2.28, 2.79], [12.84, 9.05, 7.84], [11.5, 11.29, 7.21]], "Se": [[8.76, 10.08, 5.9], [7.93, 0.61, 9.0], [8.91, 8.88, 11.64], [11.73, 3.75, 3.63], [13.42, 13.08, 4.54], [8.52, 12.8, 12.55], [11.11, 7.47, 8.73], [12.85, 13.07, 8.21], [7.35, 6.12, 5.96], [0.25, 9.73, 9.93], [5.87, 3.82, 2.92], [1.99, 4.72, 3.46], [11.65, 10.73, 13.08], [5.86, 9.06, 3.56], [8.12, 0.36, 5.23], [8.93, 11.67, 2.24], [1.21, 2.75, 0.62], [0.98, 12.53, 12.52], [7.34, 6.52, 0.59], [10.65, 5.76, 12.36], [2.68, 12.48, 9.07], [4.34, 4.65, 6.54], [2.25, 8.12, 2.68], [5.38, 12.56, 6.13], [7.86, 3.03, 12.18], [1.76, 8.34, 12.74], [0.13, 5.82, 10.77], [12.01, 0.69, 1.09], [2.28, 1.32, 6.53], [0.32, 5.11, 6.74], [1.86, 10.52, 5.63], [9.06, 4.35, 8.97], [5.53, 0.11, 1.97], [0.48, 2.47, 9.08], [11.25, 1.78, 11.04], [3.95, 4.73, 13.47], [10.28, 11.15, 9.33], [6.54, 10.39, 0.35], [12.41, 6.89, 1.7], [2.2, 13.39, 1.87], [12.07, 9.98, 3.44], [4.62, 0.45, 12.25], [3.31, 4.65, 9.64], [8.79, 2.07, 1.86], [5.32, 7.61, 11.25], [4.58, 9.13, 7.68], [6.11, 11.14, 9.94], [9.55, 7.3, 3.33]]}}, "density": {"method": "The volume that VASP's r²SCAN+rVV10 gave after the learned potential's quench.", "known_error": "It was about 4% under the measured density in 32 chalcogenide glasses and films.", "g_per_cm3": 4.8}, "thermal_conductivity": {"method": "Calculated by the harmonic theory of Allen and Feldman, in r²SCAN+rVV10 without spin, by our plane-wave PAW DFT code. That relaxed the cell's atoms again at its volume, to 0.003 eV/Å, and found its force constants by perturbation theory, at 420 eV and Γ. They were interpolated to 4×4×4 wavevectors. The long-ranged forces of the Born charges are left out in this cell, where the filled and empty levels at that k-point, which may be a defect's, lie within 0.5 eV, and the levels there are smeared by 0.05 eV. A mode's diffusivity sums its couplings to the others by the heat flux, and we gave that sum's delta function a Gaussian's standard deviation of 0.47 meV, which is four spacings of the lower half of the modes. The modes have Bose–Einstein statistics, and the structure is frozen at every temperature. Anharmonicity, the long free paths of sound waves, any electrons' heat and a film's interfaces are left out.", "known_error": "It usually reads low, and it failed its check on changes. For about 35 chalcogenide glasses and films at room temperature, it gave a median of about 0.75 of the measured value, and 0.6 to 1.15 for eight in ten. Most bulk selenides read about 0.7, as did Ge₂Sb₂Te₅, the best-measured film, while one laboratory's films and two Te-rich glasses mostly read high. It followed the changes among bulk Ge–Ga–Se glasses, but among like tellurides it did worse than assuming none. Other temperatures are unchecked, and many such glasses soften or crystallise below 600 K.", "at_300_k_w_per_m_k": 0.2, "along_x_y_and_z_at_300_k_w_per_m_k": [0.189, 0.229, 0.183], "by_temperature_w_per_m_k": {"100 K": 0.175, "150 K": 0.19, "200 K": 0.196, "250 K": 0.199, "300 K": 0.2, "400 K": 0.202, "500 K": 0.203, "600 K": 0.203}}, "run_times": ["r²SCAN+rVV10 relaxation, perturbation theory and Allen–Feldman sums in our DFT code (97 atoms): 2,683 s on 16 vCPUs (AMD EPYC)."]}